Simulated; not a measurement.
{"formula": "Mg5Pd2", "space_group": "P6_3/mmc", "property": "surface energy and work function", "of": {"face": "(0 0 0 1)", "terminations": ["Mg, with 3 Mg at 0.51 Å beneath it as cut", "3 Mg, with Mg3Pd4 at 1.52 Å beneath it as cut"]}, "method": {"name": "r²SCAN on a slab", "program": "dft", "known_error": "In our r²SCAN tests, work functions were 0.2 eV too low on average and up to 0.7 (37 faces of 16 crystals), and five elements' mean surface energies within 21% of measurement; compounds' are untested."}, "notes": ["The surface stress is rough: in our test on one face of a metal, it went from 0.8 to 1.9 N/m with the mesh and the thickness.", "The cut breaks 32.3 Mg–Mg (2.94 to 3.24 Å) and 13.8 Mg–Pd (2.74 to 2.75 Å) bonds per nm², for the two new faces together.", "The slab's two sides differ, so its energy and stress are their means, and any pair of numbers is in the order of the terminations.", "The slab is bare and stoichiometric. A learned potential (PET-OMat) chose its cut and starting positions, from which r²SCAN relaxed it, with its middle held. A reconstruction may have been missed, and no other thickness was tried."], "caution": "The crystal's structure or ground state is in some doubt; see the notes after the results.", "values": {"mean_surface_energy_J_per_m2": 0.89, "work_function_eV": [3.45, 3.32], "mean_tensile_surface_stress_averaged_over_directions_N_per_m": 1.4, "outer_atoms_move_out_from_slab_middle_A": [{"Mg": -0.11}, {"Mg": -0.12}]}, "structure": {"cell": {"a": 8.667, "c": 8.125}, "sites": [["Mg", "2a", 0, 0, 0], ["Mg", "6h", 0.5403, 0.0806, 0.25], ["Mg", "12k", 0.1931, 0.3862, 0.0627], ["Pd", "2c", "1/3", "2/3", 0.25], ["Pd", "6h", 0.8772, 0.7544, 0.25]], "relaxed_in": "r²SCAN", "starting_structure": "a measured one from the Crystallography Open Database", "slab": {"atoms": 56, "thickness_A": 16.2, "surface_cell": {"a": 8.67, "b": 8.67, "gamma": 120.0}}}, "ground_state": {"method": "r²SCAN", "program": "dft", "energy_above_hull_meV_per_atom": 0, "magnetic_order": "none"}, "notes_on_the_results": {"notes": ["Another cut of this face gives 0.88 J/m².", "The remaining notes are on the crystal's structure and ground state.", "Learned potentials relaxed some other structures of this formula and put them higher, and DFT didn't calculate them, so one may still be lower."]}, "run_times": {"this_property": ["The learned potential PET-OMat, first guess at the structure, which DFT may not use (28 atoms): 9 s on 4 vCPUs (Intel Xeon).", "The learned potential PET-OMat, screening and relaxations of candidate slabs, 4 runs: from 92 s (at most 162 atoms, 3 faces) to 4.2 min (at most 112 atoms, 10 faces) on 16 vCPUs, summing to 11 min.", "r²SCAN relaxation in a fixed cell, 6 runs (cell with vacuum, 4 steps): from 43 s (56 atoms, 25 k-points) to 4.2 min (112 atoms, 12 k-points) on 16 vCPUs (AMD EPYC), summing to 12 min.", "r²SCAN single point, 11 runs: from 14 s (28 atoms, 392 k-points) to 3.7 min (112 atoms, 20 k-points, cell with vacuum) on 16 vCPUs (AMD EPYC), summing to 18 min.", "Together these used 11 vCPU-hours.", "These runs were for 6 cuts of its faces together."]}}